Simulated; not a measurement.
{"formula": "Ba(PF6)2", "space_group": "P-4m2", "property": "lattice thermal conductivity", "of": {"temperature_K": 300}, "method": {"name": "harmonic phonons by finite displacements in r²SCAN+rVV10", "program": "Our DFT code for the forces and phonopy 4.13 for the interpolation, with our own scripts for the force constants and sums", "known_error": "In our tests of r²SCAN, 11 of 136 crystals with a measured structure had an imaginary mode, and in 7 crystals whose lowest mode was at 20i to 73i cm⁻¹, VASP's lay within 9 cm⁻¹ of it."}, "notes": ["The remaining notes are on the crystal's structure and ground state.", "The gap of a halide in r²SCAN+rVV10 is typically 25 to 35% too narrow, by our tests."], "caution": "The crystal's structure or ground state is in some doubt; see the notes after the results.", "structure": {"cell": {"a": 5.858, "c": 6.434}, "sites": [["Ba", "1a", 0, 0, 0], ["P", "2g", 0, 0.5, 0.2886], ["F", "2g", 0, 0.5, 0.0287], ["F", "2g", 0, 0.5, 0.5317], ["F", "8l", 0.1943, 0.3035, 0.278]], "relaxed_in": "r²SCAN+rVV10", "starting_structure": "a calculated one, made by putting other elements into a structure from the Materials Project or the Crystallography Open Database and relaxing it with the learned potential PET-OMat"}, "values": {"conductivity_W_per_m_K": null}, "ground_state": {"method": "r²SCAN+rVV10", "program": "our DFT code", "energy_above_hull_meV_per_atom": 17, "magnetic_order": "none"}, "notes_on_the_results": {"notes": ["No conductivity was calculated, since the Boltzmann equation needs every phonon to be real.", "There are imaginary modes at 1 of the 6 wavevectors that were calculated. The lowest calculated mode is 27i cm⁻¹ at M. It has 45% of its kinetic energy on Ba, 44% on F and 11% on P. So the crystal would distort at 0 K, unless zero-point motion prevents it. Heat can make such a structure stable, which harmonic phonons can't show.", "The remaining notes are on the crystal's structure and ground state.", "The crystal's relaxation moved far from the starting structure.", "The crystal lies 17 meV per atom above another structure of this formula, one built by analogy with a form of BaSb₂F₁₂, in space group P1."]}, "run_times": {"this_property": ["Our DFT code, r²SCAN+rVV10 single point (15 atoms, 4×4×4 k-mesh): 20 s on 4 vCPUs (AMD EPYC).", "Our DFT code, r²SCAN+rVV10 single point, 61 runs: from 8 s (15 atoms, 4×4×4 k-mesh) to 24 s (30 atoms, 32 k-points) on 16 vCPUs (AMD EPYC), summing to 12 min.", "Our DFT code, r²SCAN DFPT permittivity and Born charges with their ground state (15 atoms, 48 k-points, further k-points of its own for the field's response): 11 s on 16 vCPUs (AMD EPYC).", "phonopy, phonon spectrum and thermal properties from given force constants (15 atoms): 3 s on 4 vCPUs (AMD EPYC).", "phonopy, phonon density of states from given force constants (15 atoms): 2 s on 4 vCPUs (AMD EPYC).", "Together these used 3.3 vCPU-hours."]}}